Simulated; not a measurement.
{"formula": "TaMnSi", "space_group": "Pnma", "property": "magnetic moments under pressure", "method": {"name": "r²SCAN, from cells of slightly less and more volume with the shape and atoms relaxed, at 0 K", "program": "dft", "known_error": "In our tests of r²SCAN on three strongly magnetic metals, the net moment's fall with pressure was within 12% of the measured one in two of them, but three times too small in YFe₂, and in 29 crystals whose d ln m/d ln V was 1 or more, another meta-GGA found no magnetic order in half, and typically differed by a factor of two in the rest."}, "notes": ["r²SCAN can give V, Cr or Mn moments that are too large, or that the real metal lacks, and may then make it far too soft. In one test, on ten metals in which a third or more of the atoms were of those elements and had at least 1 μB, three bulk moduli were 24 to 43% below the measured ones, and the rest within 18%.", "The values leave out spin–orbit coupling.", "The remaining notes are on the crystal's structure and ground state.", "r²SCAN can give a metal moments that are too large, or that the real one lacks, and can choose the wrong order."], "structure": {"cell": {"a": 6.317, "b": 3.531, "c": 7.461}, "sites": [["Ta", "4c", 0.0353, 0.25, 0.1721], ["Mn", "4c", 0.1373, 0.25, 0.5617], ["Si", "4c", 0.264, 0.25, 0.8695]], "relaxed_in": "r²SCAN", "starting_structure": "a calculated one from the Open Quantum Materials Database"}, "values": {"log_moment_slope_with_log_volume": 1.68, "hydrostatic_bulk_modulus_GPa": 209}, "ground_state": {"method": "r²SCAN", "program": "dft", "energy_above_hull_meV_per_atom": 0, "magnetic_order": "ferromagnetic"}, "notes_on_the_results": {"notes": ["With 2% less and more volume (steps of 0.02 in ln V), and the shape and atoms relaxed, in the same magnetic order, the pressure changes by +4.37 and −3.97 GPa, which is a bulk modulus of 209 GPa. Each 1% of volume changes a by 0.29%, b by 0.35% and c by 0.36%.", "The integral of the spin density's size, which is 0.92 μB per atom, changes by −3.24% when squeezed and by +3.47% when stretched, so d ln m/d ln V is 1.68. The net moment changes by −0.022 and +0.022 μB per formula unit."]}, "run_times": {"this_property": ["r²SCAN relaxation in a fixed cell, 6 runs (12 atoms, 540 k-points, spin-polarised): from 32 s (2 steps) to 81 s (4 steps) on 16 vCPUs (Intel Xeon), summing to 5.3 min."]}}